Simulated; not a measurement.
{"formula": "ScNbNi14", "space_group": "P4/mmm", "property": "magnetic ground state among collinear orders", "method": {"name": "r²SCAN", "program": "dft", "known_error": "On metals of V to Ni other than oxides and halides in our tests, it told rightly whether a magnet has a net moment or is an antiferromagnet in 82 of 96, made strong magnets' net moments 14% too large on average, and gave moments to 13 of 22 that have no magnetic order. Its competing phases and elements may have used any of our builds. Put on one zero, their energies agreed within 0.13 meV per atom in nine of ten, but about one magnetic run in fifty ended in another state."}, "notes": ["The moments are spins alone, and a site's is that within a sphere whose radius is about 0.4 of its atom's shortest bond.", "A label such as Ni1 counts that element's sites, in the structure's order.", "Moments that are too large can reverse the polarisation's sign, as they do in iron.", "In our tests r²SCAN made most magnetic metals' net moments too large, a few by over half. A weak moment can be several times too large, and even a large one may not be real."], "caution": "Some of these results are doubtful; see the notes after them.", "structure": {"cell": {"a": 5.059, "c": 7.114}, "sites": [["Sc", "1a", 0, 0, 0], ["Nb", "1c", 0.5, 0.5, 0], ["Ni", "1b", 0, 0, 0.5], ["Ni", "1d", 0.5, 0.5, 0.5], ["Ni", "2e", 0, 0.5, 0.5], ["Ni", "2f", 0, 0.5, 0], ["Ni", "8r", 0.2522, 0.2522, 0.2633]], "relaxed_in": "r²SCAN", "starting_structure": "a calculated one from the Alexandria database"}, "values": {"magnetic_order": "ferromagnetic", "kind_of_order_is_decided_in_this_method": true, "net_moment_μB_per_formula_unit": 6.32, "magnetisation_T": 0.4, "site_moments_μB": {"Sc": -0.08, "Nb": -0.11, "Ni1": 0.87, "Ni2": 0.98, "Ni3": 0.77, "Ni4": 0.06, "Ni5": 0.47}, "spin_polarisation_at_fermi_level_percent": -80, "list_of_orders": [{"order": "parallel spins", "energy_meV_per_magnetic_atom": 0}, {"order": "spins opposed in all of the Ni5–Ni5 pairs at 3.75 Å", "energy_meV_per_magnetic_atom": 8.3}, {"order": "no moments", "energy_meV_per_magnetic_atom": 161}]}, "ground_state": {"method": "r²SCAN", "program": "dft", "energy_above_hull_meV_per_atom": 47}, "notes_on_the_results": {"notes": ["By their coarse meshes of k-points, the list's energies can be several meV off.", "The polarisation is averaged over about 0.1 eV, and is negative since it favours the minority spin.", "This is the lowest state found from 11 collinear starts. The list's distances and energies, per magnetic atom, are from rougher runs with fewer k-points, on the structure relaxed from parallel spins. With the full k-points, and relaxed only where that promised a gain, the best other state lies 8.5 meV per magnetic atom higher. The atoms that count as magnetic here are 2/7 of the Ni."]}}